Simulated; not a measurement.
{"title": "Selective deposition: a molecule's loss from a full layer of Hacac [acetylacetone (enol)] on bare C54-TiSi₂(001), by H₂O [water]", "notation": "A star marks what is bound to the surface. Where an atom or a bond is called the face's, it may be the layer's.", "scope": "Only a few sorts of loss were searched, and “the by-product” is whatever leaves the layer. The co-reactant has to react within the layer. Any that splits elsewhere on the metal and diffuses in is left out. No other isomer of what leaves was searched.", "series": [{"series": "Selective deposition: a molecule's loss from a layer of Hacac [acetylacetone (enol)] on each surface, by H₂O [water]", "what_changes": "the surface"}, {"series": "Selective deposition: a molecule's loss from a layer of each inhibitor on bare C54-TiSi₂(001), by H₂O [water]", "what_changes": "the inhibitor"}, {"series": "Selective deposition: a molecule's loss from a layer of Hacac [acetylacetone (enol)] on bare C54-TiSi₂(001), by each co-reactant", "what_changes": "the co-reactant"}], "method": {"slab": "The slab was cut from the bulk crystal, with 4 atomic layers. The lowest 2 are held at the bulk's places. It carries a layer of C₅H₇O₂ and H from Hacac, held by O–Ti, O–Si and C–Si bonds (Hacac → C₅H₇O₂* + H*), with 4 in the cell, or 2.6 per nm². Learned potentials proposed that packing, and it's full by our own criterion. For each sort of loss up to three molecules were tried, from the half that the potential finds better held (or the nearest pairs, for a disulfide), and the easiest is given. A weaker one may go sooner, and the last ones later. For this record DFT relaxed all but the 48 held atoms of the slab's 156 (Ti₃₂Si₆₄C₂₀H₃₂O₈), in a periodic cell of 12.55 by 12.62 Å at 98° (1.57 nm²) that is 27.5 Å high.", "dft": "Plane-wave PAW DFT, with a cutoff of 540 eV (around which the plane waves fade out), a 2×2 mesh of k-points shifted from Γ by 0.5 and 0.5 of a step, Gaussian smearing of 0.2 eV and a dipole correction. Each gas is one molecule in a box, at the same cutoff. Structures were converged on r²SCAN+rVV10's own forces, to 0.03 eV/Å unless a doubt says otherwise, by our optimiser, in which a learned potential only chooses the next point. Each energy is then a single point with a search for lower electronic states, magnetic ones included. The values in optB88-vdW, rev-vdW-DF2 and RPBE are such single points on r²SCAN+rVV10's structures, and not those methods' own minima or saddles. RPBE has no dispersion term, so can put a state that dispersion binds, as it does a large adsorbed molecule, far too high.", "search_for_poses": "The bound state is the lowest unreacted one that the searches for reactions met, so only places near the reacting sites were tried.", "search_for_reactions": "The sorts of reaction were chosen by rule, from the molecule's groups and the face's sites. Each was searched with the potential PET-MAD (PET-MAD-S 1.6, learned from r²SCAN without spin), with D3(BJ) added, from many docked starts at a few sites of each kind, by climbing from half-made bonds and by driving them. DFT followed the likeliest paths of the likeliest sorts, going by their tops and by how firmly their products are held. A product is its own path's, and a lower one may lie at another site. A saddle has a negative curvature in DFT, and was followed down on both sides. No barrier was searched for between the gas, the bound state and a path's own start. A lower path, or another reaction altogether, may exist.", "warnings": "The optimiser's points go through the program's interface for dynamics, which can warn of a trajectory's energy whenever the search jumps to an unrelated structure. A real change of electronic state at a given structure shows against its single point, and is then listed as a doubt.", "states": "All of these are r²SCAN+rVV10's, unless a key names another method. An atom's number is its place in the cell, and a bonded neighbour is any atom within about 1.3 times the sum of the covalent radii, which at a saddle can be a mere contact. Energies count from the surface before the step, with any arriving gas far away. An imaginary wavenumber is from DFT's curvature along a direction that the optimiser's model gave, so its size is a lower limit. Atoms' moments are Hirshfeld's. Where a molecule has no bound empty level, its LUMO is a state of its box. A d band's centre is taken from 10 eV below the Fermi level to 5 eV above. The dipole is the whole cell's, and is positive where its positive end is on top. Lists of vibrations hold the other atoms still, and so can give a smaller imaginary one. Positions are those of the molecule and the atoms that hold it, with the vacuum along +z."}, "known_errors": ["This method's transition states missed our check against measurements: r²SCAN+rVV10 put 18 of 19, mostly of small molecules on silicon and metals, lower against the gas than experiments do, and was off by 0.38 eV on average (76% of their mean size, or 3.7 decades in a rate at 250 °C), and rev-vdW-DF2 by 0.30 eV (59%). A second check judged r²SCAN+rVV10's mean errors by pass marks that we fixed beforehand. Its measurements are mostly of small molecules, and its desorptions mostly of weakly bound ones, near 200 K. The 55 free-energy barriers to desorption from metals were 22% off, mostly too high, which passes, but is no better than guessing one value for all (rev-vdW-DF2 was 30% off, mostly too low, and misses). Without Au and Ag r²SCAN+rVV10's error is 32%, which would miss. The 31 on bare oxides and graphite were 18% off, which passes (rev-vdW-DF2 was 29% off, and misses). The 20 prefactors of desorption were 1.5 decades off, mostly too high, which only just passes, but is no better than guessing one value for all. The 16 free-energy barriers to a first reaction on metals were 26% off, mostly too low, which misses (rev-vdW-DF2 was 26% off, mostly too low, and misses). The 14 free-energy barriers to a layer's decomposition on metals were 51% off, mostly too high, which misses, and is no better than guessing one value for all (rev-vdW-DF2 was 50% off, and misses). The worst was four times too high, in a perfect layer that left its fragments no free site, and 3 more layers gave no value. The 10 chances that a precursor reacts at a collision were 4.2 decades off, too high in 8, which misses, and is no better than guessing one value for all (rev-vdW-DF2 was 4.0 decades off, too high in 8, and misses). About half of those references are our estimates from the dose that saturates a face, whereas the calculation is for its best site. The 12 chances that H₂ or CH₄ reacts at a collision with a metal were 1.6 decades off, too high in 12, which passes (rev-vdW-DF2 was 1.0 decades off, too high in 10, and passes). The 43 full layers' densities were 27% off, which misses. On metals the outcome was right for 42 of 43 molecules that react on heating, and 18 of 27 that leave whole, which misses. Another 5 of its slowest cases hadn't ended. No rate was checked for a precursor of Mo, Ru or Hf, on a native oxide, or for any precursor on a layer.", "Outside the rates, energies are electronic ones, extrapolated to no smearing, with no zero-point, thermal or entropy terms and no spin–orbit coupling. They hold for this slab and coverage, and the slab's size wasn't varied for this case.", "The layer is one small, perfect patch, and its neighbours' rearranging adds noise to every energy. A molecule beside a gap, a step or an earlier loss may go much sooner. One that has made further bonds to the face or to its neighbours, which this layer leaves out, may go much later.", "These are calculated steps on ideal slabs, and no forecast of whether or where a film grows, even where the methods agree. A rule that we built on such steps called 22 of 50 published cases of selective deposition rightly (44%), where always saying “no selectivity” gets 25.", "The TiSi₂(001) slab isn't in its lowest form. The values here count from the slab as it was prepared, unless they say otherwise. We didn't test whether a state has taken a lower form."], "doubts": ["Some of these results are doubtful; see the notes after them."], "binding": {"value": {"quantity": "adsorption energy, which is negative where it binds. With its sign turned it's the barrier to desorption, if none lies in the way of adsorption", "eV": {"r²SCAN+rVV10": -0.56, "optB88-vdW": -0.45, "rev-vdW-DF2": -0.44, "RPBE": -0.06}, "agreement": "The slab's 3 methods with dispersion agree on the sign, and span 0.12 eV, or 21% of r²SCAN+rVV10's value. RPBE, without dispersion, has the same sign as r²SCAN+rVV10."}, "held_by": "1 bond between its O and the face's Ti and 1 hydrogen bond between its H and the face's O", "shortest_distances_Å": {"its O to the face's Ti": 2.11, "its H to the face's O": 1.43}, "its_most_stretched_bond": "O–H, by 9%", "states": {"the surface alone": {"bonded_neighbours_Å": {"Ti75": "O118 1.96, 8 Si at 2.61 to 2.78", "O118": "C116 1.28, Ti75 1.96"}, "bader_charges_e": {"Ti75": 1.43, "O118": -1.27}, "work_function_eV": 2.82, "d_band_centres_from_the_fermi_level_eV": {"Ti75": 0.72}, "dipole_e_Å": 0.92}, "the free molecule": {"bonded_neighbours_Å": {"O157": "H158 0.96, H159 0.96", "H158": "O157 0.96"}, "bader_charges_e": {"O157": -1.13, "H158": 0.57}, "homo_lumo_gap_eV": {"r²SCAN+rVV10": 7.22}}, "the bound molecule": {"bonded_neighbours_Å": {"Ti75": "O157 2.11, 8 Si at 2.59 to 2.79", "O118": "C116 1.26", "O157": "H159 0.97, H158 1.05, Ti75 2.11", "H158": "O157 1.05"}, "bader_charges_e": {"Ti75": 1.4, "O118": -1.23, "O157": -1.27, "H158": 0.66, "sum over the atoms from the gas": -0.01}, "work_function_eV": 2.83, "dipole_e_Å": 0.91}}, "vibrations": {"method": "r²SCAN+rVV10, harmonic, with imaginary wavenumbers written as negative", "moving_atoms": "H3O2", "zero_point_energy_less_the_reactants_eV": 0.08, "wavenumbers_per_cm": [3726, 2195, 1663, 1473, 1113, 999, 763, 745, 660, 540, 489, 355, 232, 207, 134]}, "positions_Å": "Ti75 9.40 5.50 12.48; C116 11.64 7.06 16.35; O118 11.44 6.26 15.41; O157 9.23 5.54 14.58; H158 10.13 5.85 15.02; H159 8.57 6.20 14.81"}, "reactions": [{"sort": "the group's replacement by the co-reactant", "equation": "C₅H₇O₂* + H₂O → Hacac + OH*", "reacting_bonds": {"where_the_path's_search_began": "at a Ti atom bonded to one O, eight Si and two Ti, for the second molecule that was tried", "bonds_to_form": ["H158–O118"], "bonds_to_break": ["O157–H158"], "pairs_that_the_search_drew_together": ["O157–Ti75"], "bonds_free_to_break_or_stay": ["O114–Ti79", "O118–Ti75"]}, "outcome": "One saddle was found on the path.", "doubts": ["Some of these results are doubtful; see the notes after them."], "values": [{"quantity": "barrier, from the bound molecule to the highest saddle", "eV": {"r²SCAN+rVV10": 0.6, "optB88-vdW": 0.54, "rev-vdW-DF2": 0.55, "RPBE": 0.34}, "agreement": "The slab's 3 methods with dispersion span 0.06 eV, or 10% of r²SCAN+rVV10's value."}, {"quantity": "energy of the highest saddle, from the reactants apart", "eV": {"r²SCAN+rVV10": 0.04, "optB88-vdW": 0.09, "rev-vdW-DF2": 0.1, "RPBE": 0.28}, "agreement": "The slab's 3 methods with dispersion agree on the sign, and span 0.06 eV, about a value near zero. RPBE, without dispersion, has the same sign as r²SCAN+rVV10."}, {"quantity": "reaction energy with all the products on the surface, from the reactants apart", "eV": {"r²SCAN+rVV10": -0.3, "optB88-vdW": -0.19, "rev-vdW-DF2": -0.19, "RPBE": 0.19}, "agreement": "The slab's 3 methods with dispersion agree on the sign, and span 0.11 eV, or 37% of r²SCAN+rVV10's value. RPBE, without dispersion, has the opposite sign to r²SCAN+rVV10."}, {"quantity": "reaction energy with the by-product in the gas, from the reactants apart", "eV": {"r²SCAN+rVV10": 1.33, "optB88-vdW": 1.56, "rev-vdW-DF2": 1.33, "RPBE": 0.34}, "agreement": "The slab's 3 methods with dispersion agree on the sign, and span 0.23 eV, or 17% of r²SCAN+rVV10's value. RPBE, without dispersion, has the same sign as r²SCAN+rVV10."}, {"quantity": "desorption energy of the by-product, which includes the surface's relaxation afterwards, with no barrier searched for", "eV": {"r²SCAN+rVV10": 1.62, "optB88-vdW": 1.75, "rev-vdW-DF2": 1.52, "RPBE": 0.15}, "agreement": "The slab's 3 methods with dispersion agree on the sign, and span 0.23 eV, or 14% of r²SCAN+rVV10's value. RPBE, without dispersion, has the same sign as r²SCAN+rVV10."}], "states": [{"state": "the path's start", "is": "a minimum", "energy_eV": -0.56, "lengths_Å": {"H158–O118": 1.43, "O157–H158": 1.05, "O157–Ti75": 2.11, "O114–Ti79": 1.92, "O118–Ti75": 3.65}, "bonded_neighbours_Å": {"Ti75": "O157 2.11, 8 Si at 2.59 to 2.79", "Ti79": "O114 1.92, 8 Si at 2.56 to 2.92", "O114": "C113 1.28, Ti79 1.92", "O118": "C116 1.26", "O157": "H159 0.97, H158 1.05, Ti75 2.11", "H158": "O157 1.05"}, "bader_charges_e": {"Ti75": 1.4, "Ti79": 1.46, "O114": -1.25, "O118": -1.23, "O157": -1.27, "H158": 0.66, "sum over the atoms from the gas": -0.01}, "work_function_eV": 2.83, "dipole_e_Å": 0.91, "other_bonds_since_the_reactants": "Ti74–H141 formed"}, {"state": "the saddle", "is": "a saddle", "energy_eV": 0.04, "lengths_Å": {"H158–O118": 0.98, "O157–H158": 1.9, "O157–Ti75": 1.89, "O114–Ti79": 2.02, "O118–Ti75": 4.2}, "angles_deg": {"O157–H158–O118": 131, "Ti75–O118–H158": 26}, "imaginary_wavenumber_per_cm": 126, "bonded_neighbours_Å": {"Ti75": "O157 1.89, 8 Si at 2.65 to 2.79", "Ti79": "O114 2.02, 8 Si at 2.56 to 2.89", "O114": "C113 1.27, Ti79 2.02", "O118": "H158 0.98, C116 1.32", "O157": "H159 0.96, Ti75 1.89", "H158": "O118 0.98"}, "bader_charges_e": {"Ti75": 1.5, "Ti79": 1.42, "O114": -1.26, "O118": -1.2, "O157": -1.21, "H158": 0.65}, "work_function_eV": 2.67, "dipole_e_Å": 1.05, "other_bonds_since_the_reactants": "Ti74–H141 formed"}, {"state": "the path's end", "is": "a minimum", "energy_eV": -0.3, "lengths_Å": {"H158–O118": 0.99, "O157–H158": 3.1, "O157–Ti75": 1.84, "O114–Ti79": 2.03, "O118–Ti75": 3.92}, "bonded_neighbours_Å": {"Ti75": "O157 1.84, 8 Si at 2.65 to 2.81", "Ti79": "O114 2.03, 8 Si at 2.56 to 2.89", "O114": "C113 1.28, Ti79 2.03", "O118": "H158 0.99, C116 1.33", "O157": "H159 0.96, Ti75 1.84", "H158": "O118 0.99"}, "bader_charges_e": {"Ti75": 1.52, "Ti79": 1.41, "O114": -1.28, "O118": -1.2, "O157": -1.2, "H158": 0.63}, "moments_muB": {"cell": 0.4, "Ti75": 0.0, "Ti79": 0.08, "O114": 0.01, "O118": 0.02, "O157": 0.0, "H158": 0.0}, "work_function_eV": 2.7, "dipole_e_Å": 1.02, "other_bonds_since_the_reactants": "Ti74–H141 formed"}, {"state": "the surface after the step", "is": "a minimum", "lengths_Å": {"O157–Ti75": 1.85}, "bonded_neighbours_Å": {"Ti75": "O157 1.85, 8 Si at 2.64 to 2.83", "Ti79": "8 Si at 2.51 to 2.81", "O157": "H159 0.96, Ti75 1.85"}, "bader_charges_e": {"Ti75": 1.52, "Ti79": 1.25, "O157": -1.19}, "work_function_eV": 3.08, "dipole_e_Å": 0.69, "other_bonds_since_the_reactants": "Ti74–H141 formed"}, {"state": "the leaving gas", "is": "a molecule of C₅H₈O₂", "lengths_Å": {"H158–O118": 1.03}, "bonded_neighbours_Å": {"O114": "C113 1.25", "O118": "H158 1.03, C116 1.31", "H158": "O118 1.03"}, "bader_charges_e": {"O114": -1.2, "O118": -1.2, "H158": 0.64}, "homo_lumo_gap_eV": {"r²SCAN+rVV10": 4.08}}], "vibrations_at_its_top": {"method": "r²SCAN+rVV10, harmonic, with imaginary wavenumbers written as negative", "moving_atoms": "C5H10O3", "zero_point_energy_less_the_reactants_eV": 0.05, "wavenumbers_per_cm": [3788, 3395, 3182, 3143, 3119, 3084, 3042, 3026, 2984, 1595, 1492, 1482, 1459, 1447, 1441, 1426, 1425, 1390, 1365, 1331, 1228, 1144, 1045, 1030, 1028, 1015, 956, 921, 841, 813, 677, 640, 637, 618, 558, 525, 501, 442, 373, 355, 339, 219, 211, 192, 160, 148, 141, 113, 105, 79, 66, 58, 38, -148]}, "positions_Å": {"the saddle": "Ti75 9.47 5.53 12.59; Ti79 13.85 7.07 12.54; C112 14.62 8.49 15.80; C113 13.69 7.33 15.67; O114 13.43 6.89 14.51; C115 13.18 6.74 16.86; C116 12.38 5.63 17.02; C117 12.20 5.02 18.37; O118 11.71 4.97 16.10; H119 15.58 8.24 15.34; H120 14.77 8.80 16.84; H121 14.23 9.33 15.22; H122 13.56 7.16 17.78; H123 11.14 4.98 18.62; H124 12.55 3.98 18.34; H125 12.74 5.56 19.14; O157 9.73 5.67 14.46; H158 11.43 5.46 15.29; H159 9.27 6.37 14.93", "the surface after the step": "Ti75 9.41 5.50 12.63; Ti79 13.88 7.09 12.36; O157 9.40 5.49 14.48; H159 9.13 6.23 15.03"}, "notes_on_the_results": {"doubts": ["The single point of the path's end has a force of 0.20 eV/Å, where the run that made its structure had 0.02. That run had no spin, and the single point has moments."]}}], "rates": {"about": "Rates are by transition-state theory, from each named method's energies on r²SCAN+rVV10's structures, with a value for each temperature. The spread is the range of the methods' logarithms. rev-vdW-DF2 and optB88-vdW are close kin, so their agreement shows little. Gases are ideal, with their translation, rigid rotation, symmetry number and spin. Calculated vibrations are r²SCAN+rVV10's harmonic ones, of the whole molecule and of the surface's light atoms that it engages. A small imaginary one counts as real, and any under 50 cm⁻¹ is raised to that. Every site is taken to cover 0.2 nm², to match the calculated one, to ignore its neighbours and to trap each molecule that strikes it while it's empty. Desorption follows from that by detailed balance. “At once” marks a constant over kT/h, about 10¹³ s⁻¹, where this theory fails and no spread is given. A reaction's rate is how fast an unreacted site is converted for good, if that were its only reaction. A layer's group that leaves as a molecule counts as lost only once it's in the gas. The rate includes the wait for a molecule, so it can't exceed the collisions, and methods that all reach that limit may still differ on the barrier. Tunnelling, other conformers and a weakly bound molecule's free gliding are left out, so the spread isn't the whole error. These are single steps on an ideal face, and not rates of growth.", "celsius": [150, 250, 350, 450], "gas_pressure_Pa": 10, "log10_collisions_with_a_site_per_second": [4.8, 4.7, 4.7, 4.7], "the_whole_molecule": {"vibrations": "calculated", "entropy_of_adsorption_J_per_mol_K_at_250_C_and_1_bar": -161, "desorption": {"log10_prefactor_per_second_at_250_C": 16.9, "arrhenius_activation_energy_eV_at_250_C": {"r²SCAN+rVV10": 0.51}, "log10_rate_constant_per_second": {"r²SCAN+rVV10": [10.8, 12.0, 12.8, "at once"], "rev-vdW-DF2": [12.2, "at once", "at once", "at once"], "optB88-vdW": [12.1, "at once", "at once", "at once"], "spread": [1.4, null, null, null]}}, "log10_share_of_sites_taken_if_it_did_not_react": {"r²SCAN+rVV10": [-6.1, -7.3, -8.1, -8.7], "rev-vdW-DF2": [-7.4, -8.4, -9.0, -9.5], "optB88-vdW": [-7.4, -8.3, -9.0, -9.4], "spread": [1.3, 1.1, 0.9, 0.8]}}, "reactions": [{"equation": "C₅H₇O₂* + H₂O → Hacac + OH*", "vibrations": "calculated", "over_its_transition_state_from_the_bound_molecule": {"log10_prefactor_per_second_at_250_C": 13.9, "arrhenius_activation_energy_eV_at_250_C": {"r²SCAN+rVV10": 0.62, "rev-vdW-DF2": 0.57, "optB88-vdW": 0.56}, "log10_rate_constant_per_second": {"r²SCAN+rVV10": [6.6, 8.0, 8.9, 9.6], "rev-vdW-DF2": [7.2, 8.5, 9.4, 10.0], "optB88-vdW": [7.3, 8.5, 9.4, 10.0], "spread": [0.7, 0.5, 0.5, 0.4]}}, "log10_reverse_rate_constant_per_second": {"r²SCAN+rVV10": [9.0, 9.8, 10.3, 10.7], "rev-vdW-DF2": [9.5, 10.2, 10.6, 11.0], "optB88-vdW": [9.7, 10.3, 10.7, 11.0], "spread": [0.7, 0.5, 0.4, 0.3]}, "desorption_of_its_by_product": {"log10_prefactor_per_second_at_250_C": 18.1, "arrhenius_activation_energy_eV_at_250_C": {"r²SCAN+rVV10": 1.52, "rev-vdW-DF2": 1.42, "optB88-vdW": 1.65}, "log10_rate_constant_per_second": {"r²SCAN+rVV10": [-0.1, 3.4, 5.8, 7.4], "rev-vdW-DF2": [1.1, 4.4, 6.6, 8.1], "optB88-vdW": [-1.6, 2.2, 4.7, 6.5], "spread": [2.7, 2.2, 1.9, 1.6]}}, "log10_chance_that_a_colliding_molecule_reacts_before_it_leaves": {"r²SCAN+rVV10": [-13.3, -10.4, -8.4, -6.9], "rev-vdW-DF2": [-13.4, -10.4, -8.4, -7.0], "optB88-vdW": [-16.1, -12.6, -10.3, -8.6], "spread": [2.8, 2.2, 1.9, 1.7]}, "log10_rate_per_site_per_second": {"r²SCAN+rVV10": [-8.6, -5.6, -3.7, -2.3], "rev-vdW-DF2": [-8.6, -5.7, -3.7, -2.3], "optB88-vdW": [-11.3, -7.9, -5.6, -3.9], "spread": [2.7, 2.3, 1.9, 1.6]}}]}, "notes_on_the_results": {"doubts": ["This four-layer slab takes a slight (2×1) distortion, which is calculated and not a measured one.", "The face has rearranged under the bound molecule, in that 1 of its Ti–O bonds parted. The binding includes that, and no barrier to it was searched for."]}, "run_times": ["r²SCAN+rVV10 relaxation, with the learned potential PET-MAD choosing the steps, 6 runs (144 to 159 atoms): 149 to 663 s each on 16 vCPUs (AMD EPYC, Intel Xeon).", "r²SCAN+rVV10 single point, with a search for lower electronic states, 9 runs (144 to 159 atoms): 892 to 1,625 s each on 16 vCPUs (AMD EPYC, Intel Xeon).", "r²SCAN+rVV10 relaxation of a molecule in the DFT code, with the learned potential PET-MAD choosing the steps, 2 runs (3 to 15 atoms): 14 to 94 s each on 8 vCPUs (AMD EPYC, Intel Xeon).", "r²SCAN+rVV10 single point of a molecule in the DFT code, with a search for lower electronic states, 2 runs (3 to 15 atoms): 15 to 99 s each on 8 vCPUs (AMD EPYC, Intel Xeon).", "search for the step's paths with the learned potential PET-MAD and D3(BJ) (159 atoms): 4,998 s on 32 vCPUs (AMD EPYC).", "r²SCAN+rVV10 search for saddles and their ends in the DFT code, with the learned potential PET-MAD choosing the steps (159 atoms): 11,839 s on 16 vCPUs (AMD EPYC).", "anneals by molecular dynamics, and relaxations with a learned potential, and not DFT (144 atoms): 53 s on one shared H100.", "rev-vdW-DF2 single point of a molecule in the DFT code, with a search for lower electronic states, 2 runs (3 to 15 atoms): 9 to 90 s each on 8 vCPUs (AMD EPYC, Intel Xeon).", "optB88-vdW single point of a molecule in the DFT code, with a search for lower electronic states, 2 runs (3 to 15 atoms): 16 to 91 s each on 8 vCPUs (AMD EPYC, Intel Xeon).", "RPBE single point of a molecule in the DFT code, with a search for lower electronic states, 2 runs (3 to 15 atoms): 6 to 55 s each on 8 vCPUs (AMD EPYC, Intel Xeon).", "rev-vdW-DF2 single point, with a search for lower electronic states (156 atoms): 1,137 s on 16 vCPUs (Intel Xeon).", "optB88-vdW single point, with a search for lower electronic states (156 atoms): 968 s on 16 vCPUs (Intel Xeon).", "RPBE single point, with a search for lower electronic states (156 atoms): 900 s on 16 vCPUs (Intel Xeon).", "rev-vdW-DF2 single points on 4 structures in the DFT code, with a search for lower electronic states (159 atoms): 1,343 s on 16 vCPUs (AMD EPYC).", "optB88-vdW single points on 4 structures in the DFT code, with a search for lower electronic states (159 atoms): 1,780 s on 16 vCPUs (Intel Xeon).", "RPBE single points on 4 structures in the DFT code, with a search for lower electronic states (159 atoms): 1,940 s on 16 vCPUs (Intel Xeon).", "r²SCAN+rVV10 force constants by finite differences in the DFT code, 9 runs (144 to 159 atoms): 437 to 4,512 s each on 16 vCPUs (AMD EPYC, Intel Xeon).", "r²SCAN+rVV10 force constants by finite differences in the DFT code, 2 runs (3 to 15 atoms): 57 to 631 s each on 8 vCPUs (AMD EPYC)."]}